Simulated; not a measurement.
{"formula": "Ti2Pd9Bi", "space_group": "P4/mmm", "property": "optical response and colour of a metal", "method": {"name": "r²SCAN", "program": "dft", "known_error": "In our tests on 21 metals, its reflectance near 633 nm missed the measured one by 4 percentage points in the median, but by 19 to 28 in copper, TiN and AuAl₂, and in an earlier test by 38 in VN."}, "notes": ["The spectrum is that of independent particles, without local fields or spin–orbit coupling. The free electrons' damping isn't calculated, but taken as 0.1 eV. The transitions between bands are smeared by 0.1 eV, and their lifetimes, which would smooth peaks and dips, are left out.", "A reflectance is a flat surface's at normal incidence, and the colour is that of its mirror reflection in daylight. They and ε are means over polarisations. The film is free-standing and has that mean ε, and the sunlight is AM1.5G. The sphere is far smaller than the wavelength, and a value for a range is a mean over photon energy. The dip is the lowest clear local minimum from 390 to 750 nm, and its place is only rough.", "The lowest plasmon is taken as the first energy at which ε₁ rises through zero with an ε₂ under 2, or under 5 if that zero is sharp."], "structure": {"cell": {"a": 3.957, "c": 11.952}, "sites": [["Ti", "2g", 0, 0, 0.3391], ["Pd", "1c", 0.5, 0.5, 0], ["Pd", "2e", 0, 0.5, 0.5], ["Pd", "2h", 0.5, 0.5, 0.3405], ["Pd", "4i", 0, 0.5, 0.1838], ["Bi", "1a", 0, 0, 0]], "relaxed_in": "r²SCAN", "starting_structure": "a calculated one from the Alexandria database"}, "values": {"unscreened_plasma_energy_of_free_electrons_eV": 2.48, "least_unscreened_plasma_energy_over_polarisations_eV": 1.74, "polarisation_of_plasmon_and_onset": "across c", "lowest_plasmon_eV": null, "interband_onset_eV": null, "reflectance_percent": {"450 nm": 62, "550 nm": 65, "633 nm": 63, "650 nm": 63}, "permittivity_at_633_nm": {"ε1": 4.5, "ε2": 42}, "dip_in_reflectance": {"wavelength_nm": 470, "reflectance_percent": 61}, "interband_ε2": {"0.5 eV": 42, "0.75 eV": 52, "1 eV": 46, "1.25 eV": 44, "1.5 eV": 39, "2 eV": 42, "3 eV": 23, "5 eV": 6.3}, "colour_CIELAB": {"L*": 84, "a*": -1, "b*": 2, "C*": 2}, "sunlight_absorbed_by_an_opaque_piece_percent": 37, "daylight_through_a_10_nm_film_percent": 11, "width_of_hyperbolic_range_eV": 0.0, "absorption_of_a_small_sphere_in_water_um2_per_um3": {"400 to 700 nm": 9.1, "700 to 1350 nm": 2.9}, "mean_interband_ε2_from_800_to_2500_nm": 47}, "ground_state": {"method": "r²SCAN", "program": "dft", "energy_above_hull_meV_per_atom": 13, "magnetic_order": "none"}, "notes_on_the_results": {"notes": ["The free electrons' plasma energy is 2.48 eV (2.8 across c and 1.7 along c). The plasmon is given for light polarised across c, where the crystal conducts best. That polarisation's ε₁ first rises through zero at 0.32 eV, but with an ε₂ of 50 that is too damped to count as a plasmon. That polarisation has no plasmon up to 24 eV.", "Up to 8 eV, the mean ε₂ of the transitions between bands has a local peak of 57 at 0.7 eV. For light polarised across c, the ε₂ of the transitions between bands is already over 1 at 0.3 eV, the lowest energy that is looked at, so no onset is given.", "The absorption of a small sphere of it in water has no strong, clear peak between 0.5 and 5 eV, but rises to 85 μm² per μm³ by 5 eV. The sphere's plasmon needs ε₁ near −3.5 and a small ε₂."]}, "run_times": {"this_property": ["r²SCAN single point with independent-particle optics (12 atoms, 324 k-points, 162-point k-mesh for the optics, 214 bands, k·p interpolation between the k-points): 2.7 min on 4 vCPUs (AMD EPYC)."]}}